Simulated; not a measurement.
{"formula": "LaCu2ScO2Se2", "space_group": "P4mm", "property": "electric field gradients and quadrupole couplings", "method": {"name": "r²SCAN", "program": "dft", "known_error": "In our tests on 74 crystals, 83 quadrupole couplings of various elements lay typically 10% from the measured ones, and within 25% four times in five, though small ones can be far off."}, "notes": ["The gradients are for atoms at rest. Vzz is the tensor's principal value of largest size. A coupling is the size of eQVzz/h, for the isotope's tabulated quadrupole moment Q (Stone, IAEA, INDC(NDS)-0833, 2021). A site's number counts its element's sites in the structure's order.", "The remaining notes are on the crystal's structure and ground state.", "r²SCAN binds monovalent Cu in oxides too weakly against divalent Cu and the metal, by about 0.1 eV for each Cu atom in our test against measurement. So it makes Cu₂O unstable against CuO and Cu, though the real one is stable.", "r²SCAN puts Cu's and Ag's filled d levels too high, so such a compound's gap is typically 0.6 to 1.1 eV too narrow, and can close."], "values": {"sites": {"La": {"Vzz_1e21_V_per_m2": 0.96, "asymmetry": 0.0, "isotope": "139La", "quadrupole_coupling_size_MHz": 4.78, "highest_NQR_line_MHz": 1.02}, "Cu": {"Vzz_1e21_V_per_m2": 1.82, "asymmetry": 0.68, "Vzz_axis": "at right angles to c", "isotope": "63Cu", "quadrupole_coupling_size_MHz": 9.67, "highest_NQR_line_MHz": 5.19}, "Sc": {"Vzz_1e21_V_per_m2": 6.67, "asymmetry": 0.0, "isotope": "45Sc", "quadrupole_coupling_size_MHz": 35.5, "highest_NQR_line_MHz": 7.6}, "O": {"Vzz_1e21_V_per_m2": -2.71, "asymmetry": 0.74, "isotope": "17O", "quadrupole_coupling_size_MHz": 1.68, "highest_NQR_line_MHz": 0.463}, "Se1": {"Vzz_1e21_V_per_m2": 0.99, "asymmetry": 0.0}, "Se2": {"Vzz_1e21_V_per_m2": 6.15, "asymmetry": 0.0}}}, "structure": {"cell": {"a": 3.876, "c": 8.786}, "sites": [["La", "1a", 0, 0, 0], ["Cu", "2c", 0.5, 0, 0.3699], ["Sc", "1b", 0.5, 0.5, 0.7463], ["O", "2c", 0.5, 0, 0.8433], ["Se", "1a", 0, 0, 0.5428], ["Se", "1b", 0.5, 0.5, 0.1851]], "relaxed_in": "r²SCAN", "starting_structure": "a calculated one from the Open Quantum Materials Database"}, "ground_state": {"method": "r²SCAN", "program": "dft", "energy_above_hull_meV_per_atom": 101, "magnetic_order": "none"}, "notes_on_the_results": {"notes": ["By Löwdin's projections, Cu's d orbitals hold 9.84 electrons, and dxy + dx²−y² − (dxz + dyz)/2 − dz² is 0.00, with z along the axis of Vzz. These counts move charge from anions to cations, so they compare only between sites with like neighbours, and to about 0.03 electron. A positive imbalance makes Vzz more positive, but uneven p orbitals, which aren't counted, often outweigh it."]}, "run_times": {"this_property": ["r²SCAN single point with electric field gradients (8 atoms, 294 k-points): 15 s on 4 vCPUs (AMD EPYC).", "r²SCAN single point (8 atoms, 294 k-points): 22 s on 4 vCPUs (AMD EPYC).", "Together these used 2.5 vCPU-minutes."]}}